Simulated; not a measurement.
{"formula": "C26H18Cl6FeN10S2", "space_group": "P-1", "property": "Mössbauer parameters", "of": {"nucleus": "57Fe"}, "method": {"name": "r²SCAN+rVV10", "program": "dft", "known_error": "In our tests its isomer shifts missed 37 measured ones by 0.07 mm/s on average, and its splittings were typically a quarter off, but far more in FeSi, FeP and FeSe and where d orbitals are nearly degenerate."}, "notes": ["The parameters are for atoms at rest. Velocities are for the γ ray of 14.41 keV. The splitting has the sign of eQVzz, for the excited level's tabulated quadrupole moment Q of +160 mb (Stone, IAEA, INDC(NDS)-0833, 2021).", "The isomer shift is against α-iron, at room temperature, from the density at the nucleus by a straight line that is fitted to the measured shifts of 37 sites."], "caution": "The crystal's structure or ground state is in some doubt; see the notes after the results.", "structure": {"cell": {"a": 8.327, "b": 8.174, "c": 11.272, "alpha": 87.06, "beta": 83.21, "gamma": 75.42}, "sites": [["Fe", "1a", 0, 0, 0], ["C", "2i", 0.0945, 0.2549, 0.8112], ["C", "2i", 0.0857, 0.1555, 0.213], ["C", "2i", 0.1881, 0.1705, 0.2983], ["C", "2i", 0.2483, 0.4511, 0.0851], ["C", "2i", 0.2927, 0.7629, 0.5514], ["C", "2i", 0.3089, 0.5143, 0.1805], ["C", "2i", 0.2957, 0.9511, 0.1152], ["C", "2i", 0.3521, 0.3315, 0.0117], ["C", "2i", 0.3369, 0.8427, 0.0145], ["C", "2i", 0.3495, 0.0691, 0.2917], ["C", "2i", 0.4047, 0.9579, 0.1984], ["C", "2i", 0.4709, 0.4552, 0.2029], ["C", "2i", 0.481, 0.7284, 0.9655], ["N", "2i", 0.0609, 0.1673, 0.8913], ["N", "2i", 0.1361, 0.0475, 0.123], ["N", "2i", 0.2131, 0.8425, 0.947], ["N", "2i", 0.2653, 0.7365, 0.8587], ["N", "2i", 0.4281, 0.6662, 0.8696], ["H", "2i", -0.0403, 0.2334, 0.2156], ["H", "2i", 0.1186, 0.4989, 0.0702], ["H", "2i", 0.1401, 0.2613, 0.3685], ["H", "2i", 0.2271, 0.6101, 0.2373], ["H", "2i", 0.292, 0.6838, 0.6318], ["H", "2i", 0.3067, 0.283, 0.9383], ["H", "2i", 0.4313, 0.0757, 0.3581], ["H", "2i", 0.47, 0.1234, 0.809], ["H", "2i", 0.528, 0.4997, 0.2721], ["S", "2i", 0.1381, 0.3805, 0.7022], ["Cl", "2i", 0.1512, 0.7141, 0.4614], ["Cl", "2i", 0.2306, 0.9761, 0.5951], ["Cl", "2i", 0.4991, 0.7169, 0.4759]], "relaxed_in": "r²SCAN+rVV10", "starting_structure": "a measured one from the Crystallography Open Database"}, "values": {"sites": {"Fe": {"isomer_shift_mm_per_s": 0.37, "quadrupole_splitting_mm_per_s": -0.5, "Vzz_1e21_V_per_m2": -2.96, "asymmetry": 0.22, "Vzz_axis": "at 82° to its shortest bond (to N)"}}}, "ground_state": {"method": "r²SCAN+rVV10", "program": "dft", "energy_above_hull_meV_per_atom": 353, "magnetic_order": "none"}, "notes_on_the_results": {"notes": ["By Löwdin's projections, Fe's d orbitals hold 6.61 electrons, and dxy + dx²−y² − (dxz + dyz)/2 − dz² is −0.19, with z along the axis of Vzz. These counts move charge from anions to cations, so they compare only between sites with like neighbours, and to about 0.03 electron. A positive imbalance makes Vzz more positive, but uneven p orbitals, which aren't counted, often outweigh it.", "The remaining notes are on the crystal's structure and ground state.", "The crystal's relaxation moved far from the starting structure.", "Its volume ends 10% smaller than in the measured structure from which it began. The calculation leaves out thermal and zero-point expansion.", "An atom of Fe has a shortest bond of 1.91 Å, against 2.11 in the starting structure. So it may have ended in a lower spin state than the real crystal's, and then the structure, moments and gap aren't the real one's.", "In our tests on crystals of molecules, so narrow a gap in r²SCAN+rVV10 was typically 40 to 50% narrower than HSE06's."]}, "run_times": {"this_property": ["r²SCAN+rVV10 single point with electric field gradients (63 atoms, 60 k-points): 28 s on 16 vCPUs (AMD EPYC).", "r²SCAN+rVV10 single point (63 atoms, 60 k-points): 41 s on 16 vCPUs (AMD EPYC).", "Together these used 18 vCPU-minutes."]}}